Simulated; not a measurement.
{"film": "amorphous InGaZnO₄ (cooled at 270 K/ps)", "defect": "one added H", "method": "Plane-wave PAW DFT in VASP 6.6.1, with the potentials In_d, Ga_d_GW, Zn, O and H, at 450 eV, in a periodic amorphous cell of about 72 metal atoms, made self-consistent at the one k-point (¼, ¼, ¼). Each run begins with a rough one in PBEsol, which in a charged cell gives a BRMIX warning, as it starts from neutral atoms. Every run is a single point at a structure that r²SCAN relaxed in our DFT code, in a cell that a learned potential had quenched. A defect's structure is a minimum from a search about one site. It needn't be the lowest there, nor its charge the stable one. The cell has one defect for about 100 O, and a uniform background cancels any charge. Its O are matched to the perfect film's by the least movement, which also names any vacant site, and a distance from the defect is from the nearest of that site and its H. r²SCAN and LAK are meta-GGAs, and HSE06 is a screened hybrid. A quadrupole coupling, as NMR sees it, is C_Q = eQV_zz/h, where V_zz is the largest principal value in size of the electric field gradient at the nucleus, with the atoms at rest and no spin. η is that tensor's asymmetry, from 0 to 1, and near 1 the sign of C_Q means little. Q is 2.85783 for ²H, −25.58 for ¹⁷O, 772 for ¹¹⁵In, 107 for ⁷¹Ga and 122 for ⁶⁷Zn, in mb (Pyykkö, Mol. Phys. 116, 1328, 2018), the last good to 8%. The cores are frozen, so their polarisation is left out. The atoms described are any H, any hydroxyl's O, the nearest metal to any H on metal and, where electrons are trapped, the nearby metal or pair of metals whose spheres gain most s electrons in r²SCAN. Beside an H, those must also match the metals that hold the electrons in our DFT code. If that leaves no O or no metal, the most changed one is added, which is that within 4 Å whose 1s level the defect moves most, up or down. In, Ga and Zn count as bonded to O within 2.65, 2.35 and 2.5 Å, and to H within 2.45, 2.2 and 2.25, and H to O within 1.3.", "film's_making": "The film is modelled by 8 cubic, periodic and stoichiometric cells of 168 atoms, with no surface and no hydrogen of their own. A learned potential cooled each from a melt, at 270 K/ps from 1,900 to 700 K, at no pressure. r²SCAN relaxed the cells to zero pressure, though a cube keeps a shear stress of about 1 GPa, and aged them: it put a vacancy (neutral, and +2) or a proton at each O, or a hydride beside each metal atom, relaxed, undid that and relaxed again, and kept any form that was over 0.04 eV lower with no O–O or metal–metal bond. A wider search can still find lower ones. A sputtered or ALD film isn't made so, and its structure may differ.", "known_errors": "Against PySCF's r²SCAN with all electrons in 11 small molecules, the gradients at In, Ga and Zn were on average 10 to 12% too small with the usual potentials, and 2 to 4% with semicore ones, which free the next s and p shells. With either they were about 4% too small at O, and 3% too large at H. In four cells of amorphous InGaZnO₄, semicore potentials raised In's by 10%, Ga's by 9% and Zn's by 4%. No value here is corrected for that. In five defects' cells with the usual potentials, a cutoff of 600 eV or four k-points moved an element's in r²SCAN by under 1% on average. No larger cell was tried, and no second code has repeated a film.", "lab_check": "Against seven measured couplings of Zn, Ga and O in crystalline oxides and hydroxides, r²SCAN's median miss was 20%, which misses our bar of 15%, LAK's 20% and HSE06's 18%. r²SCAN's were 20 to 26% too small at three Ga, 43% at the one Zn, and up to 17% too large at three O. With semicore potentials, which we tried afterwards, its median miss was 18%. We found none at In or H, or in a film.", "series": "Quadrupole couplings: added H atoms in amorphous InGaZnO₄ (cooled at 270 K/ps)", "cell": {"name": "cell 4, site 121", "atoms_with_no_defect": "In24 Ga24 Zn24 O96", "side_Å": 12.87, "film's_density_g/cm³": 5.75}, "charge": "−1", "hydrogen_is": "H on metal", "atoms_within_4_Å_of_the_defect_or_described_below,_by_their_numbers_in_this_cell,_xyz_in_Å": "H 168: 0.00 0.00 0.00; Zn 62: 0.00 1.04 -1.15; Ga 42: -2.07 -0.21 1.13; Ga 32: 0.19 -2.47 -0.82; O 124: 0.76 -1.31 -2.14; O 151: -1.50 1.47 1.61; O 109: -0.93 -1.02 2.38; O 121: -2.82 -0.56 -0.50; O 82: 1.46 -2.51 0.56; O 125: -1.14 1.23 -2.68; O 116: 0.91 2.77 -1.27; O 76: -1.20 -2.96 0.26; Zn 58: 2.82 -1.28 1.25; Zn 60: 2.62 -0.62 -2.00; In 21: -0.38 0.94 3.29; Zn 54: -0.16 -2.92 2.01; O 114: 3.58 -0.22 -0.22; Zn 71: -1.62 3.22 1.07; In 2: -2.71 -0.11 -2.61; O 135: 2.75 2.33 1.34", "about_this_form": ["This form came from a search for H on metal, which usually isn't the lowest at this charge: in r²SCAN a hydroxyl beside a metal–metal bond is often lower.", "The film doesn't go back once this defect is undone, so its changes include a lasting rearrangement."], "nuclei": [{"nucleus": "²H of atom 168", "is": "an H on metal", "neighbours_(and_how_many_O_each_metal_has)": "Zn at 1.55 Å (2 O); nearest O at 2.62 and 2.65 Å", "C_Q_MHz": {"r²SCAN": 0.067, "LAK": 0.069, "HSE06": 0.068}, "η": {"r²SCAN": 0.12, "LAK": 0.13, "HSE06": 0.11}}, {"nucleus": "¹⁷O of atom 116", "is": "the most changed O within 4 Å", "neighbours_(and_how_many_O_each_metal_has)": "Zn at 1.96 Å (2 O), Zn at 1.97 Å (4 O), In at 2.16 Å (6 O), In at 2.23 Å (5 O)", "from_the_defect_Å": 3.18, "in_the_perfect_film": "Zn at 1.90 Å (3 O), In at 2.08 Å (5 O), In at 2.13 Å (5 O)", "moved_from_there_Å": 0.16, "in_the_perfect_film_in_r²SCAN": {"C_Q_MHz": 4.19, "η": 0.25}, "C_Q_MHz": {"r²SCAN": 1.74, "LAK": 1.66, "HSE06": 1.73}, "η": {"r²SCAN": 0.46, "LAK": 0.35, "HSE06": 0.59}}, {"nucleus": "⁶⁷Zn of atom 62", "is": "the nearest metal to an H on metal", "neighbours": "O at 1.91 and 1.96 Å; H at 1.55 Å; nearest metal Zn at 3.03 Å", "from_the_defect_Å": 1.55, "in_the_perfect_film": "O at 1.94, 1.99, 2.06, 2.09 and 2.37 Å; nearest metal Zn at 2.83 Å", "moved_from_there_Å": 2.58, "in_the_perfect_film_in_r²SCAN": {"C_Q_MHz": 34.1, "η": 0.17}, "C_Q_MHz": {"r²SCAN": 48.6, "LAK": 49.3, "HSE06": 49.5}, "η": {"r²SCAN": 0.67, "LAK": 0.65, "HSE06": 0.7}}], "other_atoms_within_4_Å": {"columns": "the atom (and its neighbours), its distance from the defect in Å, C_Q in MHz in the perfect film in r²SCAN, the same here in r²SCAN, LAK and HSE06, and η here in r²SCAN", "rows": ["Ga 42 (4 O, was 5 O) 2.37 -24.1 -20.4 -20.6 -21.1 0.86", "Ga 32 (4 O) 2.61 -17.7 -24.6 -24.8 -25.9 0.56", "O 124 (Ga2Zn) 2.62 5.49 5.21 4.97 5.37 0.31", "O 151 (InGaZn, was InGaZn2) 2.65 5.37 5.19 4.82 5.41 0.40", "O 109 (In2GaZn) 2.75 -1.07 -1.35 -1.32 -1.34 0.21", "O 121 (InGa2, was InGa2Zn) 2.92 4.88 5.71 5.36 5.93 0.34", "O 82 (GaZn3) 2.96 -2.84 -2.70 -2.56 -2.81 0.88", "O 125 (InGaZn) 3.16 -4.16 5.13 4.74 5.37 0.49", "O 76 (GaZn2, was Ga2Zn2) 3.20 -3.88 -5.12 -4.91 -5.25 0.86", "Zn 58 (4 O) 3.34 25.9 28.7 29.4 29.3 0.34", "Zn 60 (4 O) 3.35 22.8 21.6 22.1 21.8 0.34", "In 21 (5 O) 3.45 275 339 334 358 0.20", "Zn 54 (5 O, was 6 O) 3.54 11.6 13.1 13.4 13.4 0.65", "O 114 (InZn3) 3.60 2.24 2.00 1.91 1.94 0.82", "Zn 71 (4 O) 3.76 -25.5 -25.3 -25.5 -26.4 0.65", "In 2 (6 O) 3.77 -246 171 168 180 0.81", "O 135 (InZn2) 3.85 4.59 4.52 4.24 4.69 0.50"]}, "run_times": ["r²SCAN ground state, with core levels and field gradients, in VASP, 2 runs (168 to 169 atoms): 618 to 773 s each on 16 vCPUs (AMD EPYC, Intel Xeon).", "LAK ground state, with core levels and field gradients, in VASP (169 atoms): 887 s on 16 vCPUs (AMD EPYC).", "HSE06 ground state, with core levels and field gradients, in VASP (169 atoms): 3,450 s on 16 vCPUs (AMD EPYC)."]}